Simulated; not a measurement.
{"material": "amorphous SiO₂/largely crystalline HfO₂ with an oxide layer of 75% Dy and 25% Gd", "family": "dipole layers between amorphous silica and largely crystalline hafnia", "design": {"dopant": "Gd", "codopant": "Dy", "share": 75}, "added_cations_1e14_per_cm2": {"Dy": 5.44, "Gd": 1.81}, "method": "Learned potentials made this structure. NEP89 quenched the two films, and PET-MAD relaxed them, and then, with every mass set to 25 u, melted the middle of the stack at 5000 K, held it at 3200 K for 4.5 ps, cooled it to 1400 K in 9 ps and then to 100 K, and relaxed it. r²SCAN in VASP at 420 eV (PAW, Γ point, dipole correction) then relaxed it for up to 12 steps, towards 0.12 eV/Å. Atoms tagged 0 stayed where the potentials put them, and those tagged 2 moved as one body. A threshold shift is the vacuum step of a blank, which is the same stack with a layer of HfO₂, less this stack's. The learned potential is poor for open 4f shells, so it melted Y in place of Dy, and only the DFT relaxation tells the two apart. There Dy is trivalent, with its 4f electrons held in the core, so their levels are left out of the gap. The learned potential is poor for open 4f shells, so it melted Y in place of Gd, and only the DFT relaxation tells the two apart. There Gd is trivalent, with its 4f electrons held in the core, so their levels are left out of the gap. Our DFT code has no PAW file of Eu, Gd or Yb with 4f in the core, so VASP calculated these cells. The undoped ones are our DFT code's.", "check_against_measurements": "This method missed its check: for six elements, differences between mean shifts were 0.32 V off, where 0.25 was allowed and predicting no change gives 0.44. That supports a large change's direction, and not its size. The other quantities are unchecked. Measured with Dy alone, in other stacks: about −0.25 V from a 1 nm cap, of which an unknown share reached the interface (Van Elshocht et al., Journal of Vacuum Science and Technology B 27, 209, 2009). Measured with Gd alone, in other stacks: about −0.35 V from a cap of unknown dose, though +0.11 V without the gate's silicon overlayer (Caraveo-Frescas et al., Applied Physics Letters, 2012).", "limits": "There is no silicon channel, gate metal or fixed charge, and the layer was put at the interface by hand. The potentials have no explicit long-range electrostatics. PET-MAD's energies favour large dipoles more than r²SCAN's do, so it probably exaggerates differences between layers. The slab's free faces can set its gap. The melt's height is fixed by an assumed volume for each oxide, which the added thickness mostly repeats.", "note": "This is one small glass. Its step scatters from glass to glass by 0.6 to 1.2 V, depending on the layer, so only the mean of many is a prediction. A state's shares are of its weight inside VASP's PAW spheres, and another division would give other shares.", "caution": "Some of these results are doubtful; see the notes after them.", "zero_of_the_shifts": "The blank only adds HfO₂ to HfO₂, which should shift nothing, yet its vacuum step lies 0.26 ± 0.05 V from that of the stack with no layer, for an unknown cause. So the zero of these shifts is unsure by about that much, and those from the blank were mostly more negative than the measured ones.", "threshold_shift_of_all_cells_V": {"mean": -0.451, "standard_error": 0.075, "cells": 128, "mean_from_the_stack_with_no_layer": -0.186}, "r2SCAN": {"vacuum_step_hafnia_less_silica_eV": -2.077, "slab_gap_eV": 3.688, "highest_filled_state_shares": {"Si": 0.01, "O": 0.96, "Hf": 0.0, "Dy": 0.01, "Gd": 0.02}, "lowest_empty_state_shares": {"Si": 0.0, "O": 0.15, "Hf": 0.85, "Dy": 0.0, "Gd": 0.0}, "threshold_shift_V": 0.551, "largest_force_left_eV_per_angstrom": 0.123, "dopants": {"Dy": {"effective_coordination_number": 5.62, "oxygen_bond_angstrom": 2.306, "share_of_its_oxygens_on_Si": 0.37, "share_of_its_oxygens_on_Hf": 0.7}, "Gd": {"effective_coordination_number": 5.07, "oxygen_bond_angstrom": 2.271, "share_of_its_oxygens_on_Si": 0.64, "share_of_its_oxygens_on_Hf": 0.45}}, "Si_O_Si_bridges": 43, "oxygens_on_one_Si": 11, "O_O_bonds": 0}, "structure_from_the_learned_potentials": {"cell_angstrom": [10.5, 10.5, 29.0], "elements": "Si Si O O Si O Si O Si Si O O O O O O Si O O Si O O Si O O O O O Si O O O O Si O O Si Si O O Si O Si Si O O Si Si O O O O O O Si O O O O O O O Si O O Si O Si Si O O Si O O O Hf Hf O Hf Hf O Hf Hf O O O O O O Hf O O O O O O O O O Hf Hf O O O Hf Hf O O O Hf O O O O Hf O Hf O O Hf Hf O Hf Hf Hf Hf O O O O O Hf O Hf O O O O O Hf O O O Hf O Dy O O Dy O Dy O O O O Dy Dy O Gd O Dy O O Gd", "tags": "10101111000111100010000110110000000110011110001110101001110001100001000111221222111212212211122122212112111212222121112212112121112222112121112211111111111111111111", "positions_angstrom": [[9.941, 3.324, 11.875], [3.743, 7.962, 6.091], [9.673, 7.389, 12.766], [6.683, 7.696, 7.986], [9.156, 6.111, 11.843], [1.185, 7.757, 9.446], [7.698, 10.433, 14.425], [2.731, 5.628, 9.163], [7.82, 4.75, 7.144], [2.595, 2.684, 7.42], [5.491, 1.182, 6.257], [2.657, 2.818, 11.606], [5.095, 8.266, 12.199], [4.579, 3.107, 15.755], [6.101, 9.746, 10.127], [7.615, 5.301, 8.662], [2.109, 6.927, 8.4], [10.08, 1.79, 8.256], [6.164, 6.971, 10.325], [6.416, 6.373, 8.87], [4.412, 10.348, 8.219], [3.906, 3.559, 7.739], [4.159, 0.345, 6.683], [8.413, 10.377, 12.963], [2.397, 0.776, 13.249], [9.396, 4.462, 6.98], [5.053, 2.562, 12.63], [4.412, 1.264, 10.489], [6.806, 7.455, 6.374], [1.114, 6.364, 7.268], [6.284, 1.548, 8.754], [2.072, 2.208, 8.856], [2.573, 7.153, 5.239], [4.028, 4.717, 8.86], [5.128, 5.672, 8.207], [10.46, 3.193, 10.335], [10.054, 7.967, 9.573], [6.64, 1.864, 7.188], [7.368, 5.939, 6.118], [10.217, 4.91, 12.213], [1.691, 1.596, 12.051], [8.452, 2.877, 12.121], [9.303, 9.066, 12.268], [9.496, 8.738, 6.446], [3.752, 9.564, 5.791], [1.523, 3.654, 6.747], [4.23, 2.703, 11.233], [0.614, 1.968, 9.514], [4.545, 3.981, 10.249], [0.493, 5.216, 5.051], [7.732, 5.598, 12.423], [6.892, 3.44, 6.911], [7.926, 3.7, 15.454], [9.544, 8.254, 8.007], [1.056, 6.641, 5.676], [9.392, 6.628, 10.289], [9.754, 9.155, 10.655], [1.037, 0.905, 10.709], [3.296, 7.754, 7.655], [2.926, 1.389, 6.53], [8.011, 1.134, 6.791], [0.197, 9.455, 13.189], [6.217, 8.452, 11.072], [10.473, 7.84, 5.494], [5.292, 7.533, 5.758], [9.605, 1.288, 6.762], [10.063, 10.273, 6.381], [5.302, 0.455, 9.427], [0.107, 3.94, 6.043], [7.954, 8.522, 5.904], [10.096, 2.412, 5.654], [5.715, 8.759, 15.843], [0.355, 2.483, 20.22], [5.913, 5.82, 20.351], [1.906, 4.187, 22.132], [8.626, 0.686, 23.514], [4.584, 1.016, 19.742], [4.624, 7.691, 21.939], [3.379, 0.688, 23.524], [6.04, 2.437, 22.413], [5.5, 5.108, 13.998], [7.028, 9.735, 18.695], [9.554, 4.466, 16.34], [9.877, 4.19, 21.928], [0.679, 5.893, 20.232], [9.876, 0.689, 21.932], [4.675, 2.441, 23.89], [8.638, 0.366, 18.948], [4.625, 0.692, 21.936], [0.793, 5.938, 22.414], [8.951, 10.201, 15.464], [3.49, 9.88, 19.137], [1.164, 0.542, 18.084], [9.874, 7.689, 21.929], [1.905, 7.69, 22.134], [5.784, 9.569, 20.296], [9.923, 2.44, 23.888], [7.483, 9.439, 23.938], [7.482, 5.934, 23.943], [2.503, 9.738, 17.14], [6.04, 9.438, 22.416], [0.283, 2.896, 15.876], [3.484, 2.602, 19.096], [2.232, 2.438, 23.949], [1.904, 6.099, 18.35], [9.899, 7.527, 19.878], [0.536, 4.499, 18.049], [2.234, 9.438, 23.948], [8.342, 8.145, 18.815], [3.378, 7.688, 23.526], [7.155, 0.688, 22.122], [4.625, 4.195, 21.938], [1.905, 0.688, 22.136], [0.332, 7.44, 18.115], [0.792, 2.438, 22.417], [5.781, 2.595, 20.341], [4.666, 4.282, 19.78], [0.402, 2.318, 12.815], [9.924, 9.434, 23.888], [8.629, 7.684, 23.515], [7.088, 6.142, 18.607], [7.482, 2.435, 23.937], [10.426, 0.601, 19.63], [4.24, 7.958, 19.658], [0.791, 9.437, 22.417], [4.228, 5.393, 15.483], [7.155, 4.188, 22.124], [8.193, 6.148, 16.959], [5.759, 7.703, 18.511], [8.577, 3.663, 18.177], [7.152, 7.686, 22.13], [3.378, 4.188, 23.525], [9.924, 5.935, 23.885], [8.628, 4.185, 23.513], [2.973, 7.795, 17.943], [2.536, 0.978, 15.95], [4.675, 5.939, 23.9], [4.403, 9.699, 16.002], [2.232, 5.938, 23.945], [9.838, 4.203, 19.672], [5.886, 0.906, 18.201], [3.376, 5.979, 19.749], [4.677, 9.44, 23.894], [6.038, 5.936, 22.421], [1.13, 9.013, 15.829], [6.609, 2.782, 16.961], [8.622, 5.84, 19.915], [2.834, 6.218, 14.487], [2.08, 2.794, 17.157], [5.38, 7.184, 15.639], [6.937, 3.523, 13.419], [6.962, 9.104, 16.818], [6.701, 1.212, 14.734], [6.605, 9.123, 14.456], [2.944, 4.92, 17.101], [0.481, 0.595, 14.693], [9.336, 8.016, 16.586], [0.46, 9.299, 20.308], [6.328, 7.018, 13.416], [5.804, 4.567, 18.076], [4.279, 1.273, 14.52], [10.308, 6.253, 15.488], [7.652, 8.353, 11.876], [1.076, 7.425, 14.129]]}, "structure_after_r2SCAN": {"cell_angstrom": [10.5, 10.5, 29.0], "elements": "Si Si O O Si O Si O Si Si O O O O O O Si O O Si O O Si O O O O O Si O O O O Si O O Si Si O O Si O Si Si O O Si Si O O O O O O Si O O O O O O O Si O O Si O Si Si O O Si O O O Hf Hf O Hf Hf O Hf Hf O O O O O O Hf O O O O O O O O O Hf Hf O O O Hf Hf O O O Hf O O O O Hf O Hf O O Hf Hf O Hf Hf Hf Hf O O O O O Hf O Hf O O O O O Hf O O O Hf O Dy O O Dy O Dy O O O O Dy Dy O Gd O Dy O O Gd", "tags": "10101111000111100010000110110000000110011110001110101001110001100001000111221222111212212211122122212112111212222121112212112121112222112121112211111111111111111111", "positions_angstrom": [[9.925, 3.48, 11.814], [3.743, 7.962, 6.091], [9.725, 7.587, 12.673], [6.683, 7.696, 7.986], [9.182, 6.264, 11.84], [1.189, 7.784, 9.435], [7.538, 10.783, 14.161], [2.727, 5.627, 9.166], [7.82, 4.75, 7.144], [2.595, 2.684, 7.42], [5.491, 1.182, 6.257], [2.61, 2.912, 11.492], [5.091, 8.217, 12.208], [4.336, 3.523, 15.818], [6.033, 9.747, 10.143], [7.615, 5.301, 8.662], [2.109, 6.927, 8.4], [10.08, 1.79, 8.256], [6.191, 6.974, 10.324], [6.416, 6.373, 8.87], [4.412, 10.348, 8.219], [3.906, 3.559, 7.739], [4.159, 0.345, 6.683], [8.272, 10.601, 12.719], [2.372, 0.928, 13.208], [9.396, 4.462, 6.98], [4.946, 2.797, 12.626], [4.43, 1.321, 10.512], [6.806, 7.455, 6.374], [1.114, 6.364, 7.268], [6.284, 1.548, 8.754], [2.072, 2.208, 8.856], [2.573, 7.153, 5.239], [4.028, 4.717, 8.86], [5.128, 5.672, 8.207], [10.449, 3.276, 10.284], [10.057, 8.025, 9.548], [6.64, 1.864, 7.188], [7.368, 5.939, 6.118], [10.244, 5.051, 12.165], [1.664, 1.703, 11.994], [8.43, 3.07, 12.095], [9.223, 9.262, 12.146], [9.496, 8.738, 6.446], [3.752, 9.564, 5.791], [1.523, 3.654, 6.747], [4.198, 2.78, 11.196], [0.598, 2.021, 9.496], [4.586, 4.029, 10.232], [0.493, 5.216, 5.051], [7.782, 5.76, 12.49], [6.892, 3.44, 6.911], [7.773, 4.104, 15.355], [9.544, 8.254, 8.007], [1.056, 6.641, 5.676], [9.366, 6.712, 10.268], [9.723, 9.27, 10.551], [0.979, 0.966, 10.705], [3.296, 7.754, 7.655], [2.926, 1.389, 6.53], [8.011, 1.134, 6.791], [0.058, 9.739, 13.099], [6.188, 8.445, 11.065], [10.473, 7.84, 5.494], [5.292, 7.533, 5.758], [9.605, 1.288, 6.762], [10.063, 10.273, 6.381], [5.284, 0.475, 9.435], [0.107, 3.94, 6.043], [7.954, 8.522, 5.904], [10.096, 2.412, 5.654], [5.514, 9.212, 15.648], [0.11, 3.177, 19.909], [5.631, 6.479, 19.981], [1.636, 4.902, 21.79], [8.356, 1.401, 23.172], [4.338, 1.67, 19.479], [4.355, 8.406, 21.596], [3.109, 1.403, 23.181], [5.77, 3.152, 22.071], [5.425, 5.368, 14.098], [6.773, 10.388, 18.398], [9.395, 4.988, 16.137], [9.607, 4.905, 21.585], [0.435, 6.595, 19.95], [9.606, 1.404, 21.589], [4.405, 3.156, 23.548], [8.327, 1.112, 18.619], [4.355, 1.406, 21.593], [0.523, 6.653, 22.071], [8.803, 10.601, 15.213], [3.22, 10.505, 18.919], [0.888, 1.152, 17.827], [9.604, 8.404, 21.586], [1.636, 8.405, 21.791], [5.545, 10.26, 20.01], [9.654, 3.155, 23.546], [7.214, 10.154, 23.595], [7.213, 6.649, 23.6], [2.296, 10.294, 16.982], [5.77, 10.153, 22.073], [0.124, 3.481, 15.731], [3.141, 3.16, 18.981], [1.963, 3.153, 23.607], [1.71, 6.728, 18.19], [9.665, 8.231, 19.556], [0.319, 5.193, 17.793], [1.964, 10.154, 23.606], [8.127, 8.825, 18.494], [3.108, 8.403, 23.183], [6.885, 1.403, 21.78], [4.355, 4.91, 21.596], [1.635, 1.403, 21.793], [0.151, 8.091, 17.859], [0.523, 3.152, 22.075], [5.519, 3.316, 19.951], [4.3, 4.986, 19.335], [0.387, 2.472, 12.753], [9.655, 10.149, 23.546], [8.359, 8.399, 23.172], [6.852, 6.873, 18.303], [7.212, 3.15, 23.594], [10.112, 1.314, 19.319], [4.019, 8.606, 19.424], [0.522, 10.152, 22.074], [4.254, 5.67, 15.643], [6.886, 4.903, 21.781], [7.953, 6.752, 16.652], [5.545, 8.43, 18.265], [8.395, 4.247, 17.984], [6.882, 8.401, 21.788], [3.108, 4.903, 23.182], [9.654, 6.65, 23.543], [8.358, 4.9, 23.17], [2.798, 8.366, 17.726], [2.362, 1.479, 15.819], [4.405, 6.654, 23.557], [4.177, 10.128, 15.778], [1.962, 6.654, 23.602], [9.622, 4.908, 19.407], [5.584, 1.484, 17.9], [3.088, 6.717, 19.667], [4.407, 10.155, 23.552], [5.768, 6.65, 22.079], [0.983, 9.493, 15.677], [6.535, 3.355, 16.985], [8.397, 6.541, 19.569], [2.663, 6.397, 14.873], [1.896, 3.294, 16.999], [5.253, 7.61, 15.611], [6.869, 3.751, 13.337], [6.741, 9.742, 16.562], [6.6, 1.592, 14.462], [6.42, 9.5, 14.252], [3.01, 5.339, 17.487], [0.335, 0.91, 14.541], [9.178, 8.57, 16.313], [0.146, 10.022, 19.991], [6.419, 7.21, 13.55], [5.61, 5.286, 17.676], [4.167, 1.682, 14.496], [10.152, 6.751, 15.328], [7.645, 8.452, 11.838], [1.099, 7.766, 14.066]]}, "notes_on_the_results": {"known_limit": "Where our DFT code holds a lanthanide's 4f shell in the core, it uses pslibrary's PAW files with an added f projector. That projector was set by agreement with VASP, so a repeat in VASP isn't wholly independent. "}, "run_times": ["melt and quench of 2 cells with the learned potential PET-MAD, 64 runs (164 atoms): 3,601 to 6,739 s each on 4 vCPUs (AMD EPYC).", "r²SCAN relaxation in VASP, 128 runs (164 atoms): 1,107 to 6,938 s each on 16 vCPUs (AMD EPYC, Intel Xeon).", "HSE06 single point in VASP, 4 runs (164 atoms): 1,391 to 2,169 s each on 16 vCPUs (AMD EPYC, Intel Xeon)."]}